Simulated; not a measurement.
{"material": "amorphous SiO₂/largely crystalline HfO₂ with an oxide layer of 75% Dy and 25% Rb", "family": "dipole layers between amorphous silica and largely crystalline hafnia", "design": {"dopant": "Rb", "codopant": "Dy", "share": 75}, "added_cations_1e14_per_cm2": {"Dy": 5.44, "Rb": 1.81}, "method": "Learned potentials made this structure. NEP89 quenched the two films, and PET-MAD relaxed them, and then, with every mass set to 25 u, melted the middle of the stack at 5000 K, held it at 3200 K for 4.5 ps, cooled it to 1400 K in 9 ps and then to 100 K, and relaxed it. r²SCAN in our DFT code at 500 eV (PAW, Γ point, dipole correction) then relaxed it for up to 12 steps, towards 0.12 eV/Å. Atoms tagged 0 stayed where the potentials put them, and those tagged 2 moved as one body. The undoped stacks' and crystalline oxides' values were calculated beforehand in our DFT code, with the same PAW files. A threshold shift is the vacuum step of a blank, which is the same stack with a layer of HfO₂, less this stack's. The learned potential is poor for open 4f shells, so it melted Y in place of Dy, and only the DFT relaxation tells the two apart. There Dy is trivalent, with its 4f electrons held in the core, so their levels are left out of the gap.", "check_against_measurements": "This method missed its check: for six elements, differences between mean shifts were 0.32 V off, where 0.25 was allowed and predicting no change gives 0.44. That supports a large change's direction, and not its size. The other quantities are unchecked. Measured with Dy alone, in other stacks: about −0.25 V from a 1 nm cap, of which an unknown share reached the interface (Van Elshocht et al., Journal of Vacuum Science and Technology B 27, 209, 2009). No measured shift was compared for Rb.", "limits": "There is no silicon channel, gate metal or fixed charge, and the layer was put at the interface by hand. The potentials have no explicit long-range electrostatics. PET-MAD's energies favour large dipoles more than r²SCAN's do, so it probably exaggerates differences between layers. The slab's free faces can set its gap. The melt's height is fixed by an assumed volume for each oxide, which the added thickness mostly repeats.", "note": "This is one small glass. Its step scatters from glass to glass by 0.6 to 1.2 V, depending on the layer, so only the mean of many is a prediction. A state's shares are as our DFT code divides it among the atoms, and another division would give other shares.", "caution": "Some of these results are doubtful; see the notes after them.", "zero_of_the_shifts": "The blank only adds HfO₂ to HfO₂, which should shift nothing, yet its vacuum step lies 0.26 ± 0.05 V from that of the stack with no layer, for an unknown cause. So the zero of these shifts is unsure by about that much, and those from the blank were mostly more negative than the measured ones.", "threshold_shift_of_all_cells_V": {"mean": -0.789, "standard_error": 0.092, "cells": 127, "mean_from_the_stack_with_no_layer": -0.521}, "r2SCAN": {"vacuum_step_hafnia_less_silica_eV": -1.111, "slab_gap_eV": 3.672, "highest_filled_state_shares": {"O": 0.94, "Si": 0.0, "Hf": 0.02, "Dy": 0.04, "Rb": 0.0}, "lowest_empty_state_shares": {"O": 0.42, "Si": 0.0, "Hf": 0.58, "Dy": 0.0, "Rb": 0.0}, "threshold_shift_V": -0.278, "largest_force_left_eV_per_angstrom": 0.07, "dopants": {"Dy": {"effective_coordination_number": 5.22, "oxygen_bond_angstrom": 2.225, "share_of_its_oxygens_on_Si": 0.35, "share_of_its_oxygens_on_Hf": 0.61}, "Rb": {"effective_coordination_number": 6.13, "oxygen_bond_angstrom": 3.036, "share_of_its_oxygens_on_Si": 0.6, "share_of_its_oxygens_on_Hf": 0.6}}, "Si_O_Si_bridges": 42, "oxygens_on_one_Si": 12, "O_O_bonds": 0}, "structure_from_the_learned_potentials": {"cell_angstrom": [10.5, 10.5, 29.0], "elements": "O O O Si O O Si Si O O O O O O Si O O Si Si O O O Si O O Si Si Si Si O O O Si Si O O O O O O O O O Si O Si O O O O O O Si Si Si O Si O Si O Si O O Si O Si Si O O O O O O O Hf O O O Hf O O O Hf O O O O Hf Hf Hf O Hf Hf Hf O Hf Hf O Hf O Hf Hf O O O Hf Hf O O O O O Hf O O O Hf O O O Hf Hf O Hf O Hf Hf O O O O O O O O O Hf O O O O O O O O O O Dy Rb Dy Dy O Dy O O Rb O O Dy O O Dy", "tags": "001010111011001110000110000011110101011110001100110011000111111100001100212122211211121222112121112111212212211112122212222121111112221122221212111111111111111111", "positions_angstrom": [[1.993, 1.491, 8.68], [4.124, 2.274, 7.283], [1.782, 8.437, 12.081], [9.264, 4.665, 5.759], [8.481, 9.175, 9.97], [5.684, 2.677, 5.252], [4.902, 9.096, 9.107], [4.004, 4.392, 10.681], [8.712, 1.229, 10.205], [8.797, 4.752, 7.313], [6.916, 8.986, 12.148], [0.922, 5.608, 9.308], [2.145, 7.383, 7.743], [10.11, 0.345, 8.435], [6.2, 6.304, 9.519], [9.426, 8.081, 12.066], [3.651, 3.341, 9.528], [0.971, 0.713, 7.673], [4.201, 2.12, 5.677], [4.209, 0.537, 5.315], [8.827, 8.846, 5.768], [4.673, 3.713, 11.968], [8.673, 10.492, 9.079], [0.707, 1.694, 6.39], [6.186, 9.282, 5.748], [2.077, 8.446, 6.51], [9.853, 7.606, 6.078], [4.667, 9.713, 6.136], [6.947, 5.053, 15.201], [4.038, 7.046, 12.283], [0.809, 1.216, 16.722], [6.735, 5.029, 8.649], [0.854, 7.152, 8.708], [0.37, 1.275, 15.12], [7.365, 2.613, 7.382], [4.834, 5.654, 10.143], [4.688, 10.034, 7.724], [5.716, 7.695, 8.758], [0.344, 6.051, 11.78], [0.564, 8.084, 9.966], [5.873, 4.993, 13.983], [10.065, 7.369, 7.705], [2.804, 2.816, 5.104], [7.881, 3.848, 8.3], [3.595, 8.616, 10.015], [9.171, 2.71, 10.814], [1.689, 9.894, 7.115], [1.978, 3.761, 7.381], [0.24, 3.394, 10.875], [7.344, 6.856, 10.599], [3.549, 8.567, 5.835], [7.71, 10.076, 7.772], [3.403, 8.349, 11.669], [0.936, 4.892, 10.775], [2.926, 2.761, 8.25], [8.186, 3.61, 5.086], [1.425, 3.113, 5.996], [5.71, 10.09, 10.131], [8.015, 8.242, 11.2], [6.009, 1.003, 12.482], [5.748, 10.107, 11.788], [8.49, 2.96, 12.213], [6.543, 0.757, 16.733], [0.434, 7.697, 11.541], [9.304, 6.249, 5.342], [7.235, 2.443, 5.76], [7.643, 9.903, 6.161], [7.726, 0.898, 5.47], [8.578, 3.666, 9.678], [2.499, 4.763, 11.291], [0.268, 4.088, 5.425], [0.856, 7.983, 5.527], [8.264, 4.828, 23.862], [4.062, 6.233, 17.904], [1.72, 3.075, 23.486], [9.187, 6.374, 18.202], [8.262, 1.328, 23.858], [0.248, 10.076, 22.1], [9.635, 8.325, 22.387], [1.494, 9.827, 18.331], [1.379, 3.08, 18.259], [0.246, 3.077, 22.099], [2.538, 10.269, 16.332], [9.212, 10.313, 18.191], [9.224, 2.759, 18.064], [2.971, 10.083, 21.903], [3.893, 8.472, 20.271], [1.721, 10.076, 23.488], [1.721, 6.574, 23.482], [6.971, 6.575, 23.49], [9.358, 4.655, 20.166], [2.777, 3.134, 19.823], [4.387, 8.328, 22.384], [3.011, 10.194, 19.745], [3.015, 8.328, 23.854], [8.039, 9.978, 19.796], [8.039, 6.663, 19.778], [9.432, 8.334, 20.253], [6.967, 3.075, 23.486], [8.208, 5.939, 14.812], [7.987, 3.09, 19.708], [0.267, 4.984, 18.521], [0.572, 1.327, 23.914], [7.036, 8.325, 19.292], [3.015, 4.825, 23.852], [9.634, 1.326, 22.387], [2.265, 3.164, 16.275], [5.824, 8.329, 23.914], [5.497, 3.075, 22.096], [1.309, 6.764, 18.387], [6.843, 1.134, 19.612], [9.356, 1.409, 20.276], [5.331, 1.409, 18.236], [2.973, 6.577, 21.898], [4.239, 4.681, 20.205], [5.499, 6.577, 22.1], [4.382, 1.325, 22.386], [0.574, 4.828, 23.912], [1.607, 4.777, 20.034], [8.222, 10.076, 21.903], [6.97, 10.076, 23.486], [9.633, 4.826, 22.387], [8.265, 8.326, 23.86], [7.984, 2.039, 16.507], [0.574, 8.323, 23.913], [5.34, 4.773, 18.218], [0.214, 1.25, 18.674], [3.397, 1.513, 15.922], [4.018, 10.402, 18.003], [1.667, 1.305, 20.053], [6.849, 5.009, 19.607], [8.221, 6.576, 21.904], [0.249, 6.575, 22.092], [5.822, 4.826, 23.911], [0.748, 4.846, 16.53], [6.68, 3.064, 17.991], [4.386, 4.826, 22.382], [5.821, 1.325, 23.913], [2.968, 3.071, 21.899], [3.013, 1.327, 23.862], [3.445, 4.556, 15.636], [8.219, 3.079, 21.902], [0.362, 7.71, 15.97], [5.501, 10.077, 22.094], [7.359, 3.4, 15.197], [4.246, 9.628, 12.284], [4.046, 3.094, 18.114], [6.549, 2.987, 13.037], [2.538, 1.373, 12.443], [3.7, 5.315, 13.491], [10.362, 6.006, 14.806], [1.266, 0.032, 14.628], [10.306, 8.308, 17.89], [9.255, 1.257, 15.16], [1.906, 6.166, 14.216], [6.231, 8.544, 15.556], [1.05, 2.697, 14.66], [3.387, 8.622, 15.837], [2.986, 6.544, 19.734], [6.331, 5.474, 16.62], [4.218, 1.361, 20.186], [2.495, 6.691, 16.288]]}, "structure_after_r2SCAN": {"cell_angstrom": [10.5, 10.5, 29.0], "elements": "O O O Si O O Si Si O O O O O O Si O O Si Si O O O Si O O Si Si Si Si O O O Si Si O O O O O O O O O Si O Si O O O O O O Si Si Si O Si O Si O Si O O Si O Si Si O O O O O O O Hf O O O Hf O O O Hf O O O O Hf Hf Hf O Hf Hf Hf O Hf Hf O Hf O Hf Hf O O O Hf Hf O O O O O Hf O O O Hf O O O Hf Hf O Hf O Hf Hf O O O O O O O O O Hf O O O O O O O O O O Dy Rb Dy Dy O Dy O O Rb O O Dy O O Dy", "tags": "001010111011001110000110000011110101011110001100110011000111111100001100212122211211121222112121112111212212211112122212222121111112221122221212111111111111111111", "positions_angstrom": [[1.993, 1.491, 8.68], [4.124, 2.274, 7.283], [1.767, 8.492, 12.069], [9.264, 4.665, 5.759], [8.474, 9.169, 9.957], [5.684, 2.677, 5.252], [4.897, 9.108, 9.113], [4.001, 4.387, 10.694], [8.728, 1.218, 10.221], [8.797, 4.752, 7.313], [6.914, 9.018, 12.129], [0.925, 5.611, 9.307], [2.145, 7.383, 7.743], [10.11, 0.345, 8.435], [6.201, 6.31, 9.527], [9.423, 8.092, 12.051], [3.646, 3.342, 9.533], [0.971, 0.713, 7.673], [4.201, 2.12, 5.677], [4.209, 0.537, 5.315], [8.827, 8.846, 5.768], [4.663, 3.721, 11.99], [8.674, 10.491, 9.081], [0.707, 1.694, 6.39], [6.186, 9.282, 5.748], [2.077, 8.446, 6.51], [9.853, 7.606, 6.078], [4.667, 9.713, 6.136], [6.888, 5.105, 15.217], [3.99, 7.051, 12.238], [0.756, 1.432, 16.763], [6.751, 5.042, 8.652], [0.854, 7.152, 8.708], [0.296, 1.433, 15.161], [7.365, 2.613, 7.382], [4.846, 5.635, 10.146], [4.688, 10.034, 7.724], [5.705, 7.7, 8.772], [0.362, 6.078, 11.772], [0.567, 8.093, 9.957], [5.805, 5.032, 14.014], [10.065, 7.369, 7.705], [2.804, 2.816, 5.104], [7.881, 3.848, 8.3], [3.577, 8.637, 10.002], [9.16, 2.709, 10.825], [1.689, 9.894, 7.115], [1.978, 3.761, 7.381], [0.219, 3.42, 10.892], [7.338, 6.858, 10.612], [3.549, 8.567, 5.835], [7.71, 10.076, 7.772], [3.385, 8.38, 11.653], [0.931, 4.905, 10.778], [2.926, 2.761, 8.25], [8.186, 3.61, 5.086], [1.425, 3.113, 5.996], [5.696, 10.112, 10.129], [8.005, 8.255, 11.198], [5.987, 1.033, 12.468], [5.738, 10.126, 11.786], [8.451, 2.97, 12.209], [6.544, 0.874, 16.933], [0.434, 7.721, 11.534], [9.304, 6.249, 5.342], [7.235, 2.443, 5.76], [7.643, 9.903, 6.161], [7.726, 0.898, 5.47], [8.58, 3.64, 9.667], [2.49, 4.755, 11.296], [0.268, 4.088, 5.425], [0.856, 7.983, 5.527], [8.263, 5.033, 23.925], [4.081, 6.437, 17.943], [1.718, 3.28, 23.549], [9.175, 6.584, 18.271], [8.26, 1.534, 23.921], [0.247, 10.281, 22.164], [9.633, 8.53, 22.45], [1.454, 10.036, 18.398], [1.367, 3.27, 18.314], [0.245, 3.282, 22.162], [2.482, 10.471, 16.396], [9.204, 10.512, 18.244], [9.205, 2.947, 18.13], [2.97, 10.288, 21.966], [3.875, 8.681, 20.313], [1.719, 10.281, 23.551], [1.719, 6.78, 23.545], [6.97, 6.78, 23.553], [9.359, 4.863, 20.229], [2.767, 3.338, 19.882], [4.385, 8.533, 22.448], [2.985, 10.396, 19.805], [3.013, 8.533, 23.917], [8.058, 10.182, 19.866], [8.039, 6.872, 19.853], [9.427, 8.542, 20.311], [6.966, 3.28, 23.55], [8.192, 5.916, 14.82], [7.99, 3.296, 19.784], [0.249, 5.179, 18.572], [0.57, 1.532, 23.977], [7.038, 8.536, 19.342], [3.014, 5.03, 23.916], [9.633, 1.531, 22.45], [2.18, 3.336, 16.297], [5.822, 8.535, 23.978], [5.495, 3.28, 22.16], [1.302, 6.952, 18.418], [6.861, 1.342, 19.762], [9.376, 1.605, 20.338], [5.334, 1.606, 18.392], [2.972, 6.782, 21.962], [4.23, 4.883, 20.253], [5.498, 6.783, 22.163], [4.38, 1.53, 22.45], [0.572, 5.034, 23.975], [1.598, 4.976, 20.074], [8.221, 10.281, 21.966], [6.968, 10.281, 23.55], [9.631, 5.031, 22.45], [8.264, 8.531, 23.923], [7.954, 2.163, 16.616], [0.572, 8.528, 23.976], [5.322, 4.939, 18.276], [0.213, 1.446, 18.738], [3.312, 1.7, 15.907], [3.971, 10.651, 18.057], [1.668, 1.516, 20.119], [6.85, 5.235, 19.643], [8.22, 6.781, 21.967], [0.248, 6.78, 22.156], [5.821, 5.031, 23.974], [0.695, 5.017, 16.565], [6.664, 3.233, 18.102], [4.384, 5.031, 22.446], [5.819, 1.53, 23.976], [2.966, 3.277, 21.963], [3.012, 1.533, 23.926], [3.371, 4.729, 15.693], [8.217, 3.285, 21.966], [0.317, 7.822, 16.012], [5.5, 10.282, 22.157], [7.247, 3.437, 15.267], [4.235, 9.647, 12.275], [4.039, 3.268, 18.179], [6.52, 3.004, 13.068], [2.528, 1.377, 12.523], [3.653, 5.366, 13.499], [10.337, 6.14, 14.82], [1.172, 0.158, 14.707], [10.296, 8.489, 17.922], [9.187, 1.403, 15.228], [1.891, 6.326, 14.229], [5.982, 8.548, 16.508], [0.971, 2.85, 14.673], [3.288, 8.801, 15.949], [2.986, 6.743, 19.773], [6.295, 5.567, 16.638], [4.22, 1.548, 20.264], [2.442, 6.843, 16.307]]}, "notes_on_the_results": {"known_limit": "Where our DFT code holds a lanthanide's 4f shell in the core, it uses pslibrary's PAW files with an added f projector. That projector was set by agreement with VASP, so a repeat in VASP isn't wholly independent. "}, "run_times": ["melt and quench of 2 cells with the learned potential PET-MAD, 64 runs (162 atoms): 2,013 to 7,165 s each on 4 vCPUs (AMD EPYC, Intel Xeon).", "r²SCAN relaxation in our DFT code, 127 runs (162 atoms): 134 to 1,082 s each on 16 vCPUs (AMD EPYC, Intel Xeon).", "HSE06 single point in our DFT code, 4 runs (162 atoms): 441 to 840 s each on 16 vCPUs (AMD EPYC, Intel Xeon)."]}